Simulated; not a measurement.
{"formula": "SrAgIn2", "space_group": "R-3m", "property": "Bader charges", "method": {"name": "r²SCAN, with Bader's analysis of the density", "program": "our DFT code", "known_error": "In our tests on over 100 crystals, our DFT code's and VASP's mean charges of an element differed by 0.01 e in the median, and by about 0.3 e at most, in perchlorates, where our DFT code's match a calculation with all the electrons."}, "notes": ["A Bader charge is not an oxidation state: in a salt it's usually smaller, and in an alloy it also counts how the atoms share the space.", "Our own script averages the atoms' charges, and gives any maximum of the density on a bond between two like atoms of a non-metal or metalloid to those atoms.", "Electrons between the atoms, as in an electride, count as an atom's unless the density has a maximum there."], "caution": "The crystal's structure or ground state is in some doubt; see the notes after the results.", "values": {"mean_charges_e": {"Sr": 1.39, "Ag": -0.56, "In": -0.41}, "mean_basin_volumes_Å3": {"Sr": 22.5, "Ag": 26.1, "In": 33.0}}, "structure": {"cell": {"a": 4.715, "c": 17.846}, "sites": [["Sr", "3a", 0, 0, 0], ["Ag", "3b", 0, 0, 0.5], ["In", "6c", 0, 0, 0.2128]], "relaxed_in": "r²SCAN", "starting_structure": "a calculated one from the Alexandria database"}, "ground_state": {"method": "r²SCAN", "program": "our DFT code", "energy_above_hull_meV_per_atom": 90, "magnetic_order": "none"}, "notes_on_the_results": {"notes": ["The remaining notes are on the crystal's structure and ground state.", "Another structure of this formula, one from OQMD in space group Cmcm, lies 67 meV per atom below the crystal."]}, "run_times": {"this_property": ["Our DFT code, r²SCAN single point with Bader charges (4 atoms, 1,960 k-points): 11 s on 4 vCPUs (AMD EPYC)."]}}